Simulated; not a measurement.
{"formula": "CuTa2(P2O7)3", "space_group": "P2_1/c", "property": "refractive index and optical absorption", "method": {"name": "r²SCAN by independent particles, moved to HSE06's gap, without excitons, local fields, phonons or spin–orbit coupling", "program": "dft", "known_error": "We have no test on magnets, and in our tests on 54 other crystals with direct gaps over 1.2 eV, it missed the refractive index measured below the gap by 3% on average."}, "notes": ["The onsets share the error of HSE06's gap. In our tests on nine magnetic oxides of copper, HSE06's gap was always wider than the measured one, by 1.4 eV on average.", "Coordinates of k are in the reciprocal axes of the conventional cell.", "The remaining notes are on the crystal's structure and ground state.", "r²SCAN can choose the wrong magnetic order, or give one to a crystal that really has none."], "caution": "Some of these results are doubtful; see the notes after them.", "values": {"refractive_index_at_long_wavelengths": 1.64, "electronic_permittivity": 2.69, "refractive_index_at_589_nm": 1.66, "refractive_index_at_589_nm_by_polarisation": {"at 17° from a": 1.64, "along b": 1.66, "at 40° from c": 1.68}, "birefringence_at_long_wavelengths": 0.034, "birefringence_at_589_nm": 0.037, "abbe_number": 60, "onset_of_direct_absorption_at_1_per_μm_eV": 5.37, "onset_above_band_gap_eV": 1.13, "onset_of_direct_absorption_at_10_per_μm_eV": 6.55, "direct_absorption_at_589_nm_per_μm": 0, "efficiency_of_an_ideal_solar_cell_0.5_μm_thick_by_direct_absorption_percent": 0.0}, "structure": {"cell": {"a": 6.536, "b": 7.824, "c": 16.72, "beta": 112.89}, "sites": [["Cu", "2a", 0, 0, 0], ["Ta", "4e", 0.2932, 0.0259, 0.3336], ["P", "4e", 0.1881, 0.6026, 0.3359], ["P", "4e", 0.205, 0.1195, 0.5188], ["P", "4e", 0.4362, 0.6032, 0.6648], ["O", "2c", 0, 0, 0.5], ["O", "4e", -0.0106, 0.0835, 0.2582], ["O", "4e", 0.153, 0.4906, 0.3995], ["O", "4e", 0.1637, 0.2102, 0.0475], ["O", "4e", 0.2056, 0.7042, 0.8562], ["O", "4e", 0.2464, 0.1149, 0.4343], ["O", "4e", 0.2641, 0.6298, 0.5767], ["O", "4e", 0.3442, 0.5756, 0.7355], ["O", "4e", 0.3974, 0.0271, 0.5896], ["O", "4e", 0.4171, 0.564, 0.3254], ["O", "4e", 0.397, 0.247, 0.3076]], "relaxed_in": "r²SCAN", "starting_structure": "a guess, made by putting other elements into another crystal's structure, and relaxing or resizing it with learned potentials"}, "ground_state": {"method": "r²SCAN", "program": "dft", "energy_above_hull_meV_per_atom": 0, "magnetic_order": "ferromagnetic", "kind_of_order_is_decided_in_this_method": false}, "notes_on_the_results": {"notes": ["Every transition is moved up by 3.00 eV, which makes the least direct gap 4.26 eV, as in HSE06. The band gap in HSE06 is 4.24 eV, and without phonons nothing is absorbed between the two.", "The transition across r²SCAN's least direct gap, at the zone-boundary point k = (0.5, 0, 0), is forbidden or nearly so: its Kane energy 2|p|²/m is under 0.01 eV. No transition at that point up to 3.0 eV higher has a mean Kane energy of 1 eV.", "Direct absorption that is under 1 per μm, but can still matter in a thick piece, begins at the least direct gap of 4.26 eV.", "The polarisations' onsets lie close together: their spread, from where one reaches 1 per μm to where all do, is 0.05 eV.", "Up to 11 eV, the mean ε₂, smoothed by 0.1 eV, has peaks of 0.82 at 6.9 eV, 2.2 at 8.6 eV and 2.3 at 9.5 eV.", "The shift exceeds the gap that it corrects, so the strength of the absorption near the edge is uncertain. Where that absorption is strong, the index is uncertain too, even at long wavelengths. In a magnet one shift for all transitions is crude, and those within an ion's own shell, which colour many such crystals, are missing.", "The remaining notes are on the crystal's structure and ground state.", "The magnetic order is undecided, since the lowest states are too close to rank with confidence.", "Without a U, the gap in r²SCAN of a compound with moments on an open d shell can be several times too narrow."]}, "run_times": {"this_property": ["HSE06 single point with band energies (60 atoms, 8 k-points, bands at 4 k-points, spin-polarised): 89 s on 32 vCPUs (AMD EPYC).", "r²SCAN single point with independent-particle optics (60 atoms, 48 k-points, 24-point k-mesh for the optics, 393 bands, k·p interpolation between the k-points, spin-polarised): 2.2 min on 16 vCPUs (AMD EPYC).", "r²SCAN single point with independent-particle optics (60 atoms, 48 k-points, 1 k-point for the optics, 95 empty bands, spin-polarised): 3.7 min on 16 vCPUs (Intel Xeon).", "Together these used 2.4 vCPU-hours."]}}